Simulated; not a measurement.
{"material": "amorphous Ta₀.₇Ti₀.₃O₂.₃₅ on GaN", "family": "amorphous insulators on GaN and silicon carbide", "design": {"channel": "GaN", "host": "Ta", "guest": "Ti", "share": 0.3, "nitrogen": 0}, "what": "one periodic stack of amorphous Ta₀.₇Ti₀.₃O₂.₃₅ and GaN(0001), with two interfaces", "formula": "Ga120Ta22Ti9H18N120O82", "method": "Quenched from the melt with the learned potential PET-MAD, and partly relaxed in r²SCAN with the channel's inner planes held. The barriers use this stack's line-up, HSE06 edges for the channel, and dielectric-dependent PBE0 edges for the vibrating glass. The channel is two mirrored halves, whose backs are capped with hydrogen and face each other across a gap.", "check_against_measurements": {"summary": "Barriers for holes were compared with 18 photoemission values from three groups, mostly of simple oxides on GaN. A change of insulator within one group's values was 0.63 eV off, against 1.03 eV for predicting no change, but among the metal oxides alone it was hardly better than predicting no change. Barriers for electrons failed the same check (1.6 eV off, no better than no change), and oxynitrides, the interface's own dipole and the other properties are unchecked.", "properties": {"barrier for holes": {"bar": "missed, with an error in a change of 0.63 eV, where 0.5 was allowed and predicting no change gives 1.03", "least_change_taken_as_resolved": "0.65 eV"}}, "failed": {"barrier for electrons": "an error in a change of 1.63 eV, against a bar of 0.50 and 1.60 for predicting no change"}}, "known_limit": "Against 12 measured cases on GaN and SiC, ten of this method's conduction edges were within about 0.8 eV, as often high as low. MgO's was about 3 eV too low, and that of an oxide of Al and Ti 1.5 eV too high. So a change in the barrier for electrons between insulators was no better than predicting none.", "caveats": ["By our own rule, a cell is partly crystallised if its cations' strongest Bragg peak is over half a perfect crystal's. Glassy ones have 0.15 to 0.4 of it, and some lie between.", "The hybrid's gaps of these glasses can miss those of real films by about 2 eV either way. Silica's is 9.9 eV against a measured 8.9 (Afanas'ev and Stesmans, 2000), and MgO's barriers on GaN are 2.3 eV for holes and 0.1 for electrons, against a measured 1.2 and 2.8 (Supardan and colleagues, 2019)."], "against_photoemission": "This very pair wasn't compared. In the check's Ta₂O₅ on GaN, the insulator's conduction edge over the channel's valence edge is 0.78 eV above one group's measured value, and the barrier for holes is 0.44 eV above one group's measured value. This design may miss by another amount.", "quench_ps": 13.8, "partly_crystallised": false, "strongest_bragg_peak_of_the_cations": 0.345, "barriers_ev": {"electrons": 0.924, "holes": 1.118}, "r2scan_gap_at_one_k_point_ev": 2.421, "largest_force_left_ev_angstrom": 0.114, "structure_from_learned_potential": {"lattice_angstrom": [[9.567, 5.524, 0.0], [-9.567, 5.524, 0.0], [0.0, 0.0, 46.419]], "sites_fractional": [["Ga", 0.0009, 0.5044, 0.6028], ["Ga", 0.1698, 0.8399, 0.6044], ["Ga", 0.0032, 0.0029, 0.604], ["Ga", 0.1666, 0.3384, 0.6063], ["Ga", 0.3357, 0.6746, 0.6042], ["Ga", 0.3401, 0.1717, 0.6032], ["Ga", 0.5008, 0.502, 0.6034], ["Ga", 0.672, 0.8358, 0.6035], ["Ga", 0.5029, 0.0041, 0.6049], ["Ga", 0.6678, 0.3365, 0.6034], ["Ga", 0.8313, 0.6653, 0.605], ["Ga", 0.8345, 0.1666, 0.6032], ["N", 0.1687, 0.6728, 0.5902], ["N", 0.3369, 0.0035, 0.5897], ["N", 0.17, 0.1722, 0.5916], ["N", 0.3332, 0.5048, 0.5918], ["N", 0.5059, 0.8388, 0.5908], ["N", 0.5019, 0.3369, 0.5893], ["N", 0.6673, 0.6678, 0.5899], ["N", 0.8387, 0.0021, 0.5893], ["N", 0.6686, 0.1693, 0.5907], ["N", 0.833, 0.5014, 0.5897], ["N", 0.9993, 0.8337, 0.5916], ["N", 0.0009, 0.3359, 0.5908], ["Ga", 0.1671, 0.6679, 0.5484], ["Ga", 0.334, 0.0003, 0.5483], ["Ga", 0.1671, 0.1677, 0.549], ["Ga", 0.3331, 0.5005, 0.5491], ["Ga", 0.5011, 0.8344, 0.5487], ["Ga", 0.5003, 0.3337, 0.548], ["Ga", 0.667, 0.6668, 0.5484], ["Ga", 0.8341, 0.0, 0.548], ["Ga", 0.6666, 0.1668, 0.5486], ["Ga", 0.833, 0.5002, 0.5482], ["Ga", 0.9997, 0.833, 0.549], ["Ga", 0.0004, 0.3336, 0.5487], ["N", 0.0, 0.5, 0.5347], ["N", 0.1667, 0.8333, 0.5347], ["N", 0.0, 0.0, 0.5347], ["N", 0.1667, 0.3333, 0.5347], ["N", 0.3333, 0.6667, 0.5347], ["N", 0.3333, 0.1667, 0.5347], ["N", 0.5, 0.5, 0.5347], ["N", 0.6667, 0.8333, 0.5347], ["N", 0.5, 0.0, 0.5347], ["N", 0.6667, 0.3333, 0.5347], ["N", 0.8333, 0.6667, 0.5347], ["N", 0.8333, 0.1667, 0.5347], ["Ga", 0.0, 0.5, 0.4925], ["Ga", 0.1667, 0.8333, 0.4925], ["Ga", 0.0, 0.0, 0.4925], ["Ga", 0.1667, 0.3333, 0.4925], ["Ga", 0.3333, 0.6667, 0.4925], ["Ga", 0.3333, 0.1667, 0.4925], ["Ga", 0.5, 0.5, 0.4925], ["Ga", 0.6667, 0.8333, 0.4925], ["Ga", 0.5, 0.0, 0.4925], ["Ga", 0.6667, 0.3333, 0.4925], ["Ga", 0.8333, 0.6667, 0.4925], ["Ga", 0.8333, 0.1667, 0.4925], ["N", 0.1667, 0.6667, 0.4788], ["N", 0.3333, 1.0, 0.4788], ["N", 0.1667, 0.1667, 0.4788], ["N", 0.3333, 0.5, 0.4788], ["N", 0.5, 0.8333, 0.4788], ["N", 0.5, 0.3333, 0.4788], ["N", 0.6667, 0.6667, 0.4788], ["N", 0.8333, 1.0, 0.4788], ["N", 0.6667, 0.1667, 0.4788], ["N", 0.8333, 0.5, 0.4788], ["N", 0.0, 0.8333, 0.4788], ["N", 1.0, 0.3333, 0.4788], ["Ga", 0.1667, 0.6667, 0.4366], ["Ga", 0.3333, 1.0, 0.4366], ["Ga", 0.1667, 0.1667, 0.4366], ["Ga", 0.3333, 0.5, 0.4366], ["Ga", 0.5, 0.8333, 0.4366], ["Ga", 0.5, 0.3333, 0.4366], ["Ga", 0.6667, 0.6667, 0.4366], ["Ga", 0.8333, 1.0, 0.4366], ["Ga", 0.6667, 0.1667, 0.4366], ["Ga", 0.8333, 0.5, 0.4366], ["Ga", 0.0, 0.8333, 0.4366], ["Ga", 1.0, 0.3333, 0.4366], ["N", 0.0, 0.5, 0.4228], ["N", 0.1667, 0.8333, 0.4228], ["N", 0.0, 0.0, 0.4228], ["N", 0.1667, 0.3333, 0.4228], ["N", 0.3333, 0.6667, 0.4228], ["N", 0.3333, 0.1667, 0.4228], ["N", 0.5, 0.5, 0.4228], ["N", 0.6667, 0.8333, 0.4228], ["N", 0.5, 0.0, 0.4228], ["N", 0.6667, 0.3333, 0.4228], ["N", 0.8333, 0.6667, 0.4228], ["N", 0.8333, 0.1667, 0.4228], ["Ga", 0.0, 0.5, 0.3806], ["Ga", 0.1667, 0.8333, 0.3806], ["Ga", 0.0, 0.0, 0.3806], ["Ga", 0.1667, 0.3333, 0.3806], ["Ga", 0.3333, 0.6667, 0.3806], ["Ga", 0.3333, 0.1667, 0.3806], ["Ga", 0.5, 0.5, 0.3806], ["Ga", 0.6667, 0.8333, 0.3806], ["Ga", 0.5, 0.0, 0.3806], ["Ga", 0.6667, 0.3333, 0.3806], ["Ga", 0.8333, 0.6667, 0.3806], ["Ga", 0.8333, 0.1667, 0.3806], ["N", 0.1667, 0.6667, 0.3669], ["N", 0.3333, 1.0, 0.3669], ["N", 0.1667, 0.1667, 0.3669], ["N", 0.3333, 0.5, 0.3669], ["N", 0.5, 0.8333, 0.3669], ["N", 0.5, 0.3333, 0.3669], ["N", 0.6667, 0.6667, 0.3669], ["N", 0.8333, 1.0, 0.3669], ["N", 0.6667, 0.1667, 0.3669], ["N", 0.8333, 0.5, 0.3669], ["N", 0.0, 0.8333, 0.3669], ["N", 1.0, 0.3333, 0.3669], ["H", 0.3333, 1.0, 0.3449], ["H", 0.1667, 0.1667, 0.3449], ["H", 0.3333, 0.5, 0.3449], ["H", 0.5, 0.8333, 0.3449], ["H", 0.6667, 0.6667, 0.3449], ["H", 0.6667, 0.1667, 0.3449], ["H", 0.8333, 0.5, 0.3449], ["H", 0.0, 0.8333, 0.3449], ["H", 1.0, 0.3333, 0.3449], ["Ga", 0.9951, 0.5045, 0.9991], ["Ga", 0.1632, 0.8364, 0.0014], ["Ga", 0.9958, 0.0037, 0.9991], ["Ga", 0.1588, 0.3343, 0.0027], ["Ga", 0.3311, 0.6685, 0.9995], ["Ga", 0.3289, 0.1663, 0.0017], ["Ga", 0.4958, 0.4997, 0.9995], ["Ga", 0.6644, 0.8336, 0.0007], ["Ga", 0.4983, 0.0012, 0.0012], ["Ga", 0.665, 0.337, 0.9997], ["Ga", 0.8318, 0.6703, 0.9998], ["Ga", 0.8269, 0.1688, 0.9998], ["N", 0.1641, 0.6678, 0.0134], ["N", 0.3313, 0.001, 0.0142], ["N", 0.1614, 0.167, 0.0147], ["N", 0.3302, 0.5029, 0.0138], ["N", 0.4972, 0.833, 0.014], ["N", 0.4973, 0.3342, 0.0137], ["N", 0.6624, 0.6647, 0.0134], ["N", 0.8293, 0.0038, 0.0139], ["N", 0.6615, 0.1689, 0.0143], ["N", 0.8308, 0.5044, 0.0142], ["N", 0.9983, 0.8382, 0.0141], ["N", 0.9924, 0.3364, 0.0136], ["Ga", 0.1663, 0.6662, 0.0556], ["Ga", 0.3333, 0.0001, 0.0562], ["Ga", 0.1654, 0.1658, 0.0563], ["Ga", 0.3338, 0.5011, 0.0559], ["Ga", 0.4998, 0.833, 0.0559], ["Ga", 0.5004, 0.3338, 0.0557], ["Ga", 0.6663, 0.666, 0.0556], ["Ga", 0.8333, 0.0008, 0.0557], ["Ga", 0.6663, 0.1673, 0.056], ["Ga", 0.8332, 0.5008, 0.0558], ["Ga", 0.9996, 0.8342, 0.0559], ["Ga", 0.9983, 0.3338, 0.0559], ["N", 0.0, 0.5, 0.0697], ["N", 0.1667, 0.8333, 0.0697], ["N", 0.0, 0.0, 0.0697], ["N", 0.1667, 0.3333, 0.0697], ["N", 0.3333, 0.6667, 0.0697], ["N", 0.3333, 0.1667, 0.0697], ["N", 0.5, 0.5, 0.0697], ["N", 0.6667, 0.8333, 0.0697], ["N", 0.5, 0.0, 0.0697], ["N", 0.6667, 0.3333, 0.0697], ["N", 0.8333, 0.6667, 0.0697], ["N", 0.8333, 0.1667, 0.0697], ["Ga", 0.0, 0.5, 0.1119], ["Ga", 0.1667, 0.8333, 0.1119], ["Ga", 0.0, 0.0, 0.1119], ["Ga", 0.1667, 0.3333, 0.1119], ["Ga", 0.3333, 0.6667, 0.1119], ["Ga", 0.3333, 0.1667, 0.1119], ["Ga", 0.5, 0.5, 0.1119], ["Ga", 0.6667, 0.8333, 0.1119], ["Ga", 0.5, 0.0, 0.1119], ["Ga", 0.6667, 0.3333, 0.1119], ["Ga", 0.8333, 0.6667, 0.1119], ["Ga", 0.8333, 0.1667, 0.1119], ["N", 0.1667, 0.6667, 0.1257], ["N", 0.3333, 1.0, 0.1257], ["N", 0.1667, 0.1667, 0.1257], ["N", 0.3333, 0.5, 0.1257], ["N", 0.5, 0.8333, 0.1257], ["N", 0.5, 0.3333, 0.1257], ["N", 0.6667, 0.6667, 0.1257], ["N", 0.8333, 1.0, 0.1257], ["N", 0.6667, 0.1667, 0.1257], ["N", 0.8333, 0.5, 0.1257], ["N", 0.0, 0.8333, 0.1257], ["N", 1.0, 0.3333, 0.1257], ["Ga", 0.1667, 0.6667, 0.1679], ["Ga", 0.3333, 1.0, 0.1679], ["Ga", 0.1667, 0.1667, 0.1679], ["Ga", 0.3333, 0.5, 0.1679], ["Ga", 0.5, 0.8333, 0.1679], ["Ga", 0.5, 0.3333, 0.1679], ["Ga", 0.6667, 0.6667, 0.1679], ["Ga", 0.8333, 1.0, 0.1679], ["Ga", 0.6667, 0.1667, 0.1679], ["Ga", 0.8333, 0.5, 0.1679], ["Ga", 0.0, 0.8333, 0.1679], ["Ga", 1.0, 0.3333, 0.1679], ["N", 0.0, 0.5, 0.1816], ["N", 0.1667, 0.8333, 0.1816], ["N", 0.0, 0.0, 0.1816], ["N", 0.1667, 0.3333, 0.1816], ["N", 0.3333, 0.6667, 0.1816], ["N", 0.3333, 0.1667, 0.1816], ["N", 0.5, 0.5, 0.1816], ["N", 0.6667, 0.8333, 0.1816], ["N", 0.5, 0.0, 0.1816], ["N", 0.6667, 0.3333, 0.1816], ["N", 0.8333, 0.6667, 0.1816], ["N", 0.8333, 0.1667, 0.1816], ["Ga", 0.0, 0.5, 0.2238], ["Ga", 0.1667, 0.8333, 0.2238], ["Ga", 0.0, 0.0, 0.2238], ["Ga", 0.1667, 0.3333, 0.2238], ["Ga", 0.3333, 0.6667, 0.2238], ["Ga", 0.3333, 0.1667, 0.2238], ["Ga", 0.5, 0.5, 0.2238], ["Ga", 0.6667, 0.8333, 0.2238], ["Ga", 0.5, 0.0, 0.2238], ["Ga", 0.6667, 0.3333, 0.2238], ["Ga", 0.8333, 0.6667, 0.2238], ["Ga", 0.8333, 0.1667, 0.2238], ["N", 0.1667, 0.6667, 0.2376], ["N", 0.3333, 1.0, 0.2376], ["N", 0.1667, 0.1667, 0.2376], ["N", 0.3333, 0.5, 0.2376], ["N", 0.5, 0.8333, 0.2376], ["N", 0.5, 0.3333, 0.2376], ["N", 0.6667, 0.6667, 0.2376], ["N", 0.8333, 1.0, 0.2376], ["N", 0.6667, 0.1667, 0.2376], ["N", 0.8333, 0.5, 0.2376], ["N", 0.0, 0.8333, 0.2376], ["N", 1.0, 0.3333, 0.2376], ["H", 0.3333, 1.0, 0.2596], ["H", 0.1667, 0.1667, 0.2596], ["H", 0.3333, 0.5, 0.2596], ["H", 0.5, 0.8333, 0.2596], ["H", 0.6667, 0.6667, 0.2596], ["H", 0.6667, 0.1667, 0.2596], ["H", 0.8333, 0.5, 0.2596], ["H", 0.0, 0.8333, 0.2596], ["H", 1.0, 0.3333, 0.2596], ["O", 0.1731, 0.8376, 0.9609], ["Ta", 0.3968, 0.3063, 0.8768], ["Ta", 0.4499, 0.8505, 0.7456], ["O", 0.5807, 0.8285, 0.8622], ["O", 0.7189, 0.0146, 0.8049], ["O", 0.2078, 0.208, 0.6868], ["Ta", 0.74, 0.9766, 0.8441], ["O", 0.2854, 0.8507, 0.7371], ["O", 0.4489, 0.8298, 0.6986], ["O", 0.0649, 0.4131, 0.8487], ["O", 0.1412, 0.7841, 0.8132], ["O", 0.6762, 0.1707, 0.6895], ["O", 0.6901, 0.3608, 0.9608], ["Ta", 0.1853, 0.9555, 0.7355], ["O", 0.6857, 0.1194, 0.8619], ["O", 0.332, 0.3224, 0.7762], ["O", 0.3391, 0.5295, 0.6897], ["O", 0.2661, 0.2938, 0.9061], ["Ta", 0.9892, 0.7038, 0.9323], ["O", 0.97, 0.8417, 0.915], ["O", 0.7305, 0.9471, 0.6968], ["Ti", 0.7519, 0.422, 0.7285], ["O", 0.8071, 0.6328, 0.644], ["Ta", 0.2971, 0.317, 0.9458], ["O", 0.9654, 0.0009, 0.9603], ["O", 0.0948, 0.9304, 0.7003], ["O", 0.1614, 0.7269, 0.6865], ["O", 0.5308, 0.5958, 0.8298], ["O", 0.3278, 0.0756, 0.7998], ["Ti", 0.8271, 0.3863, 0.9367], ["O", 0.083, 0.5522, 0.7845], ["O", 0.1101, 0.0682, 0.751], ["Ta", 0.8942, 0.2886, 0.8682], ["O", 0.9119, 0.1271, 0.8579], ["O", 0.0589, 0.8237, 0.7617], ["O", 0.7039, 0.739, 0.9048], ["O", 0.5978, 0.3863, 0.7493], ["O", 0.3628, 0.121, 0.7437], ["O", 0.1935, 0.8886, 0.6434], ["Ta", 0.9905, 0.6519, 0.7833], ["O", 0.6476, 0.333, 0.6432], ["O", 0.3384, 0.726, 0.6422], ["Ta", 0.1581, 0.3573, 0.6858], ["O", 0.0864, 0.2648, 0.7976], ["O", 0.5413, 0.3797, 0.8083], ["O", 0.4725, 0.694, 0.7403], ["O", 0.7428, 0.5879, 0.8582], ["O", 0.1647, 0.7309, 0.9135], ["O", 0.1572, 0.3534, 0.6457], ["Ta", 0.3188, 0.8272, 0.9383], ["O", 0.6733, 0.8296, 0.9615], ["Ti", 0.6602, 0.0585, 0.9358], ["Ti", 0.4944, 0.6782, 0.7009], ["Ti", 0.838, 0.9964, 0.6611], ["O", 0.9993, 0.5281, 0.6412], ["O", 0.8159, 0.3893, 0.8514], ["O", 0.3307, 0.6924, 0.9589], ["O", 0.5945, 0.1809, 0.7853], ["O", 0.5506, 0.282, 0.8613], ["O", 0.282, 0.5213, 0.8066], ["O", 0.9549, 0.1799, 0.6924], ["O", 0.8278, 0.1266, 0.6416], ["O", 0.0451, 0.4419, 0.6933], ["Ta", 0.6539, 0.51, 0.667], ["O", 0.7137, 0.8455, 0.6421], ["O", 0.8849, 0.5586, 0.7492], ["O", 0.837, 0.5712, 0.8067], ["Ti", 0.0025, 0.5634, 0.6777], ["Ta", 0.333, 0.8514, 0.668], ["O", 0.8997, 0.1465, 0.7521], ["Ta", 0.3904, 0.4375, 0.8131], ["Ta", 0.4653, 0.2497, 0.7737], ["O", 0.5142, 0.4935, 0.6426], ["O", 0.3719, 0.1321, 0.8957], ["Ta", 0.788, 0.1252, 0.7125], ["O", 0.921, 0.3298, 0.9063], ["O", 0.3072, 0.1704, 0.9622], ["Ta", 0.821, 0.8765, 0.9352], ["O", 0.8013, 0.8461, 0.8455], ["O", 0.8548, 0.5371, 0.9146], ["O", 0.8599, 0.7099, 0.9609], ["O", 0.0183, 0.0121, 0.6459], ["O", 0.3022, 0.3044, 0.8429], ["O", 0.3513, 0.1754, 0.6431], ["O", 0.6278, 0.0102, 0.7441], ["Ti", 0.7098, 0.4506, 0.8354], ["O", 0.4902, 0.0141, 0.6448], ["O", 0.5584, 0.3366, 0.6921], ["Ti", 0.5379, 0.1899, 0.67], ["Ta", 0.1947, 0.0539, 0.6671], ["O", 0.5022, 0.4941, 0.8832], ["Ta", 0.7544, 0.1667, 0.779], ["Ti", 0.0885, 0.4245, 0.8102], ["O", 0.7908, 0.1796, 0.9606], ["Ta", 0.103, 0.2256, 0.759], ["O", 0.6499, 0.1918, 0.9141], ["O", 0.773, 0.0029, 0.9173], ["O", 0.491, 0.9839, 0.9611], ["O", 0.4605, 0.9332, 0.9083], ["O", 0.418, 0.861, 0.7861], ["O", 0.7814, 0.278, 0.7397], ["Ta", 0.6453, 0.6891, 0.8671], ["O", 0.4028, 0.9689, 0.85], ["O", 0.4567, 0.4705, 0.9601], ["O", 0.154, 0.3285, 0.9629], ["O", 0.6276, 0.631, 0.6934], ["Ta", 0.5117, 0.0954, 0.8818], ["O", 0.8809, 0.3093, 0.8004], ["O", 0.1717, 0.3555, 0.7306], ["Ta", 0.3254, 0.9202, 0.813], ["O", 0.3543, 0.0346, 0.6868], ["O", 0.8224, 0.5144, 0.6928], ["O", 0.9777, 0.5201, 0.9594]]}, "structure_after_r2scan": {"lattice_angstrom": [[9.567, 5.524, 0.0], [-9.567, 5.524, 0.0], [0.0, 0.0, 46.419]], "sites_fractional": [["Ga", 0.0004, 0.5, 0.6027], ["Ga", 0.1691, 0.8349, 0.6046], ["Ga", 0.0024, 0.9979, 0.6038], ["Ga", 0.1656, 0.3341, 0.6063], ["Ga", 0.3347, 0.6692, 0.6039], ["Ga", 0.3393, 0.1666, 0.6043], ["Ga", 0.5009, 0.4979, 0.6037], ["Ga", 0.6707, 0.8309, 0.603], ["Ga", 0.5008, 0.9988, 0.6053], ["Ga", 0.6675, 0.3315, 0.6038], ["Ga", 0.8305, 0.6605, 0.6056], ["Ga", 0.8335, 0.1619, 0.6037], ["N", 0.1683, 0.6687, 0.5902], ["N", 0.3359, 0.9996, 0.59], ["N", 0.1699, 0.168, 0.5921], ["N", 0.333, 0.5001, 0.5918], ["N", 0.5044, 0.8346, 0.5908], ["N", 0.501, 0.3318, 0.5899], ["N", 0.6672, 0.6631, 0.59], ["N", 0.8382, 0.9981, 0.5893], ["N", 0.6674, 0.1642, 0.591], ["N", 0.8322, 0.4972, 0.5899], ["N", 0.9985, 0.8289, 0.5916], ["N", 0.9998, 0.3312, 0.5909], ["Ga", 0.167, 0.6676, 0.5484], ["Ga", 0.3339, 0.0, 0.5485], ["Ga", 0.1674, 0.1673, 0.5492], ["Ga", 0.3331, 0.4999, 0.5491], ["Ga", 0.5008, 0.8341, 0.5487], ["Ga", 0.5001, 0.3329, 0.5483], ["Ga", 0.6672, 0.6661, 0.5484], ["Ga", 0.8341, 0.9998, 0.548], ["Ga", 0.6664, 0.1661, 0.5488], ["Ga", 0.8328, 0.4998, 0.5484], ["Ga", 0.9994, 0.8322, 0.549], ["Ga", 0.0001, 0.3328, 0.5488], ["N", 0.0, 0.5, 0.5347], ["N", 0.1667, 0.8333, 0.5347], ["N", 0.0, 0.0, 0.5347], ["N", 0.1667, 0.3333, 0.5347], ["N", 0.3333, 0.6667, 0.5347], ["N", 0.3333, 0.1667, 0.5347], ["N", 0.5, 0.5, 0.5347], ["N", 0.6667, 0.8333, 0.5347], ["N", 0.5, 0.0, 0.5347], ["N", 0.6667, 0.3333, 0.5347], ["N", 0.8333, 0.6667, 0.5347], ["N", 0.8333, 0.1667, 0.5347], ["Ga", 0.0, 0.5, 0.4925], ["Ga", 0.1667, 0.8333, 0.4925], ["Ga", 0.0, 0.0, 0.4925], ["Ga", 0.1667, 0.3333, 0.4925], ["Ga", 0.3333, 0.6667, 0.4925], ["Ga", 0.3333, 0.1667, 0.4925], ["Ga", 0.5, 0.5, 0.4925], ["Ga", 0.6667, 0.8333, 0.4925], ["Ga", 0.5, 0.0, 0.4925], ["Ga", 0.6667, 0.3333, 0.4925], ["Ga", 0.8333, 0.6667, 0.4925], ["Ga", 0.8333, 0.1667, 0.4925], ["N", 0.1667, 0.6667, 0.4788], ["N", 0.3333, 1.0, 0.4788], ["N", 0.1667, 0.1667, 0.4788], ["N", 0.3333, 0.5, 0.4788], ["N", 0.5, 0.8333, 0.4788], ["N", 0.5, 0.3333, 0.4788], ["N", 0.6667, 0.6667, 0.4788], ["N", 0.8333, 1.0, 0.4788], ["N", 0.6667, 0.1667, 0.4788], ["N", 0.8333, 0.5, 0.4788], ["N", 0.0, 0.8333, 0.4788], ["N", 1.0, 0.3333, 0.4788], ["Ga", 0.1667, 0.6667, 0.4366], ["Ga", 0.3333, 1.0, 0.4366], ["Ga", 0.1667, 0.1667, 0.4366], ["Ga", 0.3333, 0.5, 0.4366], ["Ga", 0.5, 0.8333, 0.4366], ["Ga", 0.5, 0.3333, 0.4366], ["Ga", 0.6667, 0.6667, 0.4366], ["Ga", 0.8333, 1.0, 0.4366], ["Ga", 0.6667, 0.1667, 0.4366], ["Ga", 0.8333, 0.5, 0.4366], ["Ga", 0.0, 0.8333, 0.4366], ["Ga", 1.0, 0.3333, 0.4366], ["N", 0.0, 0.5, 0.4228], ["N", 0.1667, 0.8333, 0.4228], ["N", 0.0, 0.0, 0.4228], ["N", 0.1667, 0.3333, 0.4228], ["N", 0.3333, 0.6667, 0.4228], ["N", 0.3333, 0.1667, 0.4228], ["N", 0.5, 0.5, 0.4228], ["N", 0.6667, 0.8333, 0.4228], ["N", 0.5, 0.0, 0.4228], ["N", 0.6667, 0.3333, 0.4228], ["N", 0.8333, 0.6667, 0.4228], ["N", 0.8333, 0.1667, 0.4228], ["Ga", 0.0, 0.5, 0.3806], ["Ga", 0.1667, 0.8333, 0.3806], ["Ga", 0.0, 0.0, 0.3806], ["Ga", 0.1667, 0.3333, 0.3806], ["Ga", 0.3333, 0.6667, 0.3806], ["Ga", 0.3333, 0.1667, 0.3806], ["Ga", 0.5, 0.5, 0.3806], ["Ga", 0.6667, 0.8333, 0.3806], ["Ga", 0.5, 0.0, 0.3806], ["Ga", 0.6667, 0.3333, 0.3806], ["Ga", 0.8333, 0.6667, 0.3806], ["Ga", 0.8333, 0.1667, 0.3806], ["N", 0.1667, 0.6667, 0.3669], ["N", 0.3333, 1.0, 0.3669], ["N", 0.1667, 0.1667, 0.3669], ["N", 0.3333, 0.5, 0.3669], ["N", 0.5, 0.8333, 0.3669], ["N", 0.5, 0.3333, 0.3669], ["N", 0.6667, 0.6667, 0.3669], ["N", 0.8333, 1.0, 0.3669], ["N", 0.6667, 0.1667, 0.3669], ["N", 0.8333, 0.5, 0.3669], ["N", 0.0, 0.8333, 0.3669], ["N", 1.0, 0.3333, 0.3669], ["H", 0.3333, 1.0, 0.3449], ["H", 0.1667, 0.1667, 0.3449], ["H", 0.3333, 0.5, 0.3449], ["H", 0.5, 0.8333, 0.3449], ["H", 0.6667, 0.6667, 0.3449], ["H", 0.6667, 0.1667, 0.3449], ["H", 0.8333, 0.5, 0.3449], ["H", 0.0, 0.8333, 0.3449], ["H", 1.0, 0.3333, 0.3449], ["Ga", 0.9973, 0.5034, 0.9991], ["Ga", 0.1664, 0.8355, 0.0011], ["Ga", 0.9992, 0.0027, 0.9998], ["Ga", 0.1618, 0.3336, 0.0019], ["Ga", 0.3333, 0.6676, 0.9999], ["Ga", 0.3316, 0.1665, 0.0019], ["Ga", 0.4981, 0.4997, 0.9993], ["Ga", 0.6667, 0.8365, 0.9995], ["Ga", 0.4998, 0.0007, 0.0011], ["Ga", 0.6676, 0.3359, 0.9994], ["Ga", 0.8349, 0.6704, 0.9995], ["Ga", 0.8301, 0.1673, 0.0005], ["N", 0.1661, 0.6667, 0.0135], ["N", 0.3334, 0.0009, 0.0142], ["N", 0.1642, 0.1674, 0.0148], ["N", 0.3323, 0.5018, 0.0137], ["N", 0.4996, 0.8327, 0.014], ["N", 0.5009, 0.3349, 0.0136], ["N", 0.6653, 0.6675, 0.0124], ["N", 0.8323, 0.0025, 0.0142], ["N", 0.6642, 0.1682, 0.0142], ["N", 0.8327, 0.5039, 0.0139], ["N", 0.0012, 0.8368, 0.0141], ["N", 0.9958, 0.336, 0.0134], ["Ga", 0.1665, 0.6662, 0.0557], ["Ga", 0.3335, 0.0, 0.0563], ["Ga", 0.1658, 0.1661, 0.0563], ["Ga", 0.3337, 0.5007, 0.0558], ["Ga", 0.5002, 0.833, 0.0559], ["Ga", 0.5009, 0.334, 0.0557], ["Ga", 0.6666, 0.6668, 0.0552], ["Ga", 0.8333, 0.0004, 0.0559], ["Ga", 0.6663, 0.1672, 0.056], ["Ga", 0.8333, 0.5007, 0.0556], ["Ga", 0.0, 0.8339, 0.0559], ["Ga", 0.999, 0.3339, 0.0558], ["N", 0.0, 0.5, 0.0697], ["N", 0.1667, 0.8333, 0.0697], ["N", 0.0, 0.0, 0.0697], ["N", 0.1667, 0.3333, 0.0697], ["N", 0.3333, 0.6667, 0.0697], ["N", 0.3333, 0.1667, 0.0697], ["N", 0.5, 0.5, 0.0697], ["N", 0.6667, 0.8333, 0.0697], ["N", 0.5, 0.0, 0.0697], ["N", 0.6667, 0.3333, 0.0697], ["N", 0.8333, 0.6667, 0.0697], ["N", 0.8333, 0.1667, 0.0697], ["Ga", 0.0, 0.5, 0.1119], ["Ga", 0.1667, 0.8333, 0.1119], ["Ga", 0.0, 0.0, 0.1119], ["Ga", 0.1667, 0.3333, 0.1119], ["Ga", 0.3333, 0.6667, 0.1119], ["Ga", 0.3333, 0.1667, 0.1119], ["Ga", 0.5, 0.5, 0.1119], ["Ga", 0.6667, 0.8333, 0.1119], ["Ga", 0.5, 0.0, 0.1119], ["Ga", 0.6667, 0.3333, 0.1119], ["Ga", 0.8333, 0.6667, 0.1119], ["Ga", 0.8333, 0.1667, 0.1119], ["N", 0.1667, 0.6667, 0.1257], ["N", 0.3333, 1.0, 0.1257], ["N", 0.1667, 0.1667, 0.1257], ["N", 0.3333, 0.5, 0.1257], ["N", 0.5, 0.8333, 0.1257], ["N", 0.5, 0.3333, 0.1257], ["N", 0.6667, 0.6667, 0.1257], ["N", 0.8333, 1.0, 0.1257], ["N", 0.6667, 0.1667, 0.1257], ["N", 0.8333, 0.5, 0.1257], ["N", 0.0, 0.8333, 0.1257], ["N", 1.0, 0.3333, 0.1257], ["Ga", 0.1667, 0.6667, 0.1679], ["Ga", 0.3333, 1.0, 0.1679], ["Ga", 0.1667, 0.1667, 0.1679], ["Ga", 0.3333, 0.5, 0.1679], ["Ga", 0.5, 0.8333, 0.1679], ["Ga", 0.5, 0.3333, 0.1679], ["Ga", 0.6667, 0.6667, 0.1679], ["Ga", 0.8333, 1.0, 0.1679], ["Ga", 0.6667, 0.1667, 0.1679], ["Ga", 0.8333, 0.5, 0.1679], ["Ga", 0.0, 0.8333, 0.1679], ["Ga", 1.0, 0.3333, 0.1679], ["N", 0.0, 0.5, 0.1816], ["N", 0.1667, 0.8333, 0.1816], ["N", 0.0, 0.0, 0.1816], ["N", 0.1667, 0.3333, 0.1816], ["N", 0.3333, 0.6667, 0.1816], ["N", 0.3333, 0.1667, 0.1816], ["N", 0.5, 0.5, 0.1816], ["N", 0.6667, 0.8333, 0.1816], ["N", 0.5, 0.0, 0.1816], ["N", 0.6667, 0.3333, 0.1816], ["N", 0.8333, 0.6667, 0.1816], ["N", 0.8333, 0.1667, 0.1816], ["Ga", 0.0, 0.5, 0.2238], ["Ga", 0.1667, 0.8333, 0.2238], ["Ga", 0.0, 0.0, 0.2238], ["Ga", 0.1667, 0.3333, 0.2238], ["Ga", 0.3333, 0.6667, 0.2238], ["Ga", 0.3333, 0.1667, 0.2238], ["Ga", 0.5, 0.5, 0.2238], ["Ga", 0.6667, 0.8333, 0.2238], ["Ga", 0.5, 0.0, 0.2238], ["Ga", 0.6667, 0.3333, 0.2238], ["Ga", 0.8333, 0.6667, 0.2238], ["Ga", 0.8333, 0.1667, 0.2238], ["N", 0.1667, 0.6667, 0.2376], ["N", 0.3333, 1.0, 0.2376], ["N", 0.1667, 0.1667, 0.2376], ["N", 0.3333, 0.5, 0.2376], ["N", 0.5, 0.8333, 0.2376], ["N", 0.5, 0.3333, 0.2376], ["N", 0.6667, 0.6667, 0.2376], ["N", 0.8333, 1.0, 0.2376], ["N", 0.6667, 0.1667, 0.2376], ["N", 0.8333, 0.5, 0.2376], ["N", 0.0, 0.8333, 0.2376], ["N", 1.0, 0.3333, 0.2376], ["H", 0.3333, 1.0, 0.2596], ["H", 0.1667, 0.1667, 0.2596], ["H", 0.3333, 0.5, 0.2596], ["H", 0.5, 0.8333, 0.2596], ["H", 0.6667, 0.6667, 0.2596], ["H", 0.6667, 0.1667, 0.2596], ["H", 0.8333, 0.5, 0.2596], ["H", 0.0, 0.8333, 0.2596], ["H", 1.0, 0.3333, 0.2596], ["O", 0.1787, 0.8289, 0.9611], ["Ta", 0.4165, 0.2924, 0.8778], ["Ta", 0.4577, 0.8329, 0.747], ["O", 0.5992, 0.8112, 0.8635], ["O", 0.7397, 0.9951, 0.807], ["O", 0.1995, 0.1911, 0.686], ["Ta", 0.7618, 0.9645, 0.8467], ["O", 0.2932, 0.8268, 0.7373], ["O", 0.4524, 0.8117, 0.6982], ["O", 0.0888, 0.3989, 0.8485], ["O", 0.1636, 0.7895, 0.8151], ["O", 0.667, 0.1574, 0.6912], ["O", 0.6953, 0.348, 0.9604], ["Ta", 0.2112, 0.9488, 0.7336], ["O", 0.7091, 0.1079, 0.8634], ["O", 0.3899, 0.3353, 0.7757], ["O", 0.3363, 0.5094, 0.6902], ["O", 0.2809, 0.283, 0.9057], ["Ta", 0.9972, 0.6902, 0.9326], ["O", 0.9805, 0.8333, 0.9152], ["O", 0.7313, 0.9318, 0.6958], ["Ti", 0.7952, 0.4183, 0.731], ["O", 0.8066, 0.6216, 0.6446], ["Ta", 0.3059, 0.3159, 0.9453], ["O", 0.9743, 0.9925, 0.9609], ["O", 0.0934, 0.918, 0.7013], ["O", 0.1625, 0.7156, 0.687], ["O", 0.5663, 0.5857, 0.8303], ["O", 0.3608, 0.0793, 0.8017], ["Ti", 0.8298, 0.3705, 0.936], ["O", 0.1122, 0.5527, 0.7889], ["O", 0.1559, 0.0763, 0.7493], ["Ta", 0.9151, 0.2781, 0.868], ["O", 0.9367, 0.1187, 0.8585], ["O", 0.0878, 0.8252, 0.7618], ["O", 0.709, 0.7211, 0.9078], ["O", 0.6365, 0.376, 0.7494], ["O", 0.397, 0.1023, 0.7453], ["O", 0.19, 0.874, 0.6439], ["Ta", 0.0237, 0.6562, 0.7852], ["O", 0.6475, 0.321, 0.6436], ["O", 0.3364, 0.7102, 0.6425], ["Ta", 0.1523, 0.3414, 0.6858], ["O", 0.1285, 0.2586, 0.795], ["O", 0.5754, 0.3663, 0.8104], ["O", 0.4768, 0.6762, 0.7408], ["O", 0.7704, 0.5792, 0.8609], ["O", 0.1707, 0.7224, 0.9139], ["O", 0.153, 0.3435, 0.6458], ["Ta", 0.3292, 0.8214, 0.9384], ["O", 0.682, 0.8591, 0.9597], ["Ti", 0.676, 0.0313, 0.938], ["Ti", 0.4919, 0.6581, 0.7011], ["Ti", 0.8331, 0.982, 0.6606], ["O", 0.0009, 0.5179, 0.6413], ["O", 0.8389, 0.3748, 0.8484], ["O", 0.3371, 0.6853, 0.9592], ["O", 0.6256, 0.172, 0.7872], ["O", 0.577, 0.273, 0.8648], ["O", 0.3121, 0.5105, 0.809], ["O", 0.9511, 0.1708, 0.6927], ["O", 0.8257, 0.117, 0.642], ["O", 0.0435, 0.4327, 0.6937], ["Ta", 0.6518, 0.4968, 0.6674], ["O", 0.7076, 0.8334, 0.6416], ["O", 0.9315, 0.557, 0.75], ["O", 0.8653, 0.5757, 0.8072], ["Ti", 0.0027, 0.5536, 0.6776], ["Ta", 0.3359, 0.8357, 0.6686], ["O", 0.8982, 0.1017, 0.7522], ["Ta", 0.4233, 0.428, 0.8132], ["Ta", 0.4965, 0.2399, 0.7739], ["O", 0.5156, 0.4857, 0.6427], ["O", 0.388, 0.1167, 0.897], ["Ta", 0.7801, 0.1084, 0.712], ["O", 0.9355, 0.3247, 0.9059], ["O", 0.3151, 0.1708, 0.9624], ["Ta", 0.8383, 0.8697, 0.9344], ["O", 0.827, 0.837, 0.8501], ["O", 0.861, 0.5247, 0.9147], ["O", 0.8614, 0.7031, 0.9603], ["O", 0.0139, 0.9974, 0.6457], ["O", 0.3316, 0.2922, 0.8426], ["O", 0.3501, 0.1576, 0.6445], ["O", 0.634, 0.9956, 0.7446], ["Ti", 0.7379, 0.449, 0.8357], ["O", 0.4843, 0.9992, 0.6453], ["O", 0.536, 0.3198, 0.6902], ["Ti", 0.5281, 0.1797, 0.6701], ["Ta", 0.1848, 0.0323, 0.6676], ["O", 0.5225, 0.48, 0.8845], ["Ta", 0.7744, 0.1431, 0.7801], ["Ti", 0.119, 0.4136, 0.8103], ["O", 0.8028, 0.1681, 0.9609], ["Ta", 0.0971, 0.1996, 0.7571], ["O", 0.6661, 0.173, 0.9161], ["O", 0.7973, 0.9975, 0.9152], ["O", 0.493, 0.9775, 0.9615], ["O", 0.4749, 0.9169, 0.9091], ["O", 0.4332, 0.8514, 0.7874], ["O", 0.8117, 0.2635, 0.7409], ["Ta", 0.6652, 0.6747, 0.8689], ["O", 0.4297, 0.9618, 0.8512], ["O", 0.464, 0.4704, 0.9599], ["O", 0.1605, 0.3248, 0.9622], ["O", 0.63, 0.6186, 0.694], ["Ta", 0.5341, 0.088, 0.8836], ["O", 0.9148, 0.2879, 0.7988], ["O", 0.167, 0.3392, 0.731], ["Ta", 0.3502, 0.9196, 0.8146], ["O", 0.3452, 0.0138, 0.6892], ["O", 0.8191, 0.4944, 0.6938], ["O", 0.9819, 0.5139, 0.9592]]}, "definitions": "The barrier for holes is the channel's valence edge less the insulator's, and that for electrons is the insulator's conduction edge less the channel's. By our own rule, the glass's valence edge passes over one filled level for every 20 anions, which in oxides usually puts it 0.2 to 0.7 eV under the highest, and with nitrogen can put it further. Its conduction edge passes over up to as many empty levels that are spread over fewer than ten atoms.", "run_times": ["r²SCAN and HSE06 on the channel's crystal (4 atoms): 11 s on 16 vCPUs (Intel Xeon).", "melt, quench and vibrations of the glass with PET-MAD, 6 runs (97 atoms): 1,392 to 2,177 s each on 4 vCPUs (AMD EPYC).", "r²SCAN relaxation of the glass in the DFT code, 6 runs (97 atoms): 193 to 1,051 s each on 16 vCPUs (AMD EPYC, Intel Xeon).", "levels of the glass in the DFT code, once with HSE06 and twice with dielectric-dependent PBE0, 6 runs (97 atoms): 262 to 552 s each on 16 vCPUs (AMD EPYC, Intel Xeon).", "melt and quench of the insulator on the channel with PET-MAD, 10 runs (281 atoms): 668 to 3,805 s each on 16 vCPUs (AMD EPYC, Intel Xeon).", "r²SCAN relaxation of the stack in the DFT code, 10 runs (371 atoms): 432 to 1,007 s each on 16 vCPUs (AMD EPYC, Intel Xeon)."]}